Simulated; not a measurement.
{"formula": "Ni5ZnTe", "space_group": "P4/mmm", "property": "plasma frequency and Fermi velocity", "method": {"name": "r²SCAN", "program": "The DFT code and BoltzTraP2 26.3.1", "known_error": "In our tests on 28 metals, its plasma frequencies missed the measured ones by 13% in the median and were mostly too high, most of all in the magnets Fe and FeSn, at 1.7 and 2.6 times the measured."}, "notes": ["The sums over the Fermi surface are at 300 K, without spin–orbit coupling. The plasma frequency is Drude's, unscreened. All electrons are taken to have one mean free path λ, which isn't calculated. Correlations that make electrons heavier are left out."], "caution": "Some of these results are doubtful; see the notes after them.", "structure": {"cell": {"a": 3.619, "c": 6.918}, "sites": [["Ni", "1a", 0, 0, 0], ["Ni", "4i", 0, 0.5, 0.2453], ["Zn", "1c", 0.5, 0.5, 0], ["Te", "1b", 0, 0, 0.5]], "relaxed_in": "r²SCAN", "starting_structure": "a calculated one from the Alexandria database"}, "values": {"plasma_frequency_eV": 2.23, "rms_fermi_velocity_1e5_m_per_s": 2.56, "resistivity_times_mean_free_path_1e-16_ohm_m2": 29.3, "lowest_plasma_frequency_eV": 2.05, "highest_plasma_frequency_eV": 2.54, "resistivity_times_mean_free_path_along_best_axis_1e-16_ohm_m2": 27.2, "resistivity_times_mean_free_path_along_worst_axis_1e-16_ohm_m2": 30.6}, "ground_state": {"method": "r²SCAN", "program": "dft", "energy_above_hull_meV_per_atom": 104, "magnetic_order": "none"}, "notes_on_the_results": {"notes": ["The plasma frequency is 2.05 eV in the ab plane and 2.54 along c, with a root mean square of 2.23. On their own k-mesh, these sums have 0.38 states per eV and atom at the Fermi level.", "The resistivity times λ is 30.6 × 10⁻¹⁶ Ω m² in the ab plane and 27.2 along c, with a harmonic mean of 29.3.", "A check of the slopes at some points suggests that the interpolation makes the plasma frequency about 5% too low."]}, "run_times": {"this_property": ["r²SCAN single point with band energies, 7 runs (7 atoms, 486 k-points): from 8 s (bands at 90 k-points) to 36 s (bands at 320 k-points) on 4 vCPUs (AMD EPYC), summing to 2.5 min.", "r²SCAN single point with band energies, 12 runs (7 atoms, 486 k-points): from 10 s to 18 s (both of those: bands at 1,404 k-points) on 16 vCPUs (AMD EPYC), summing to 2.9 min.", "BoltzTraP2, band interpolation and Boltzmann transport, 4 runs (7 atoms, 7 bands): from 3 s (90 irreducible k-points) to 13 s (1,330 irreducible k-points) on 4 vCPUs (Intel Xeon), summing to 26 s.", "BoltzTraP2, band interpolation and Boltzmann transport, 2 runs (7 atoms, 7 bands): 62 s (3,598 irreducible k-points) and 8.8 min (9,828 irreducible k-points) on 32 vCPUs (AMD EPYC).", "Together these used 6.2 vCPU-hours."]}}